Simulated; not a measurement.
{"formula": "Ba2AlF7", "space_group": "C2/c", "property": "electronic permittivity and Born charges", "method": {"name": "HSE06 perturbation theory, with the ions held, on the structure from r²SCAN", "program": "dft", "known_error": "In our tests of HSE06 on 19 crystals without moments, the electronic permittivity was typically 2% from the measured one, and at worst 35% too low."}, "notes": ["The indices and the reflectance, at normal incidence, hold well below the gap and above the vibrations, and the polarisability is by Clausius and Mossotti's relation. A single permittivity is a mean over directions, and the single index and the reflectance follow from the mean electronic permittivity. The principal indices are listed lowest first, and the birefringence is their spread.", "Tensors have x along a and y in the plane of a and b, and a Born tensor is that of the atom at its site's listed position, with a row for each direction of the field. An element's sites are numbered in the structure's order.", "The structure's stability wasn't tested in HSE06.", "The remaining notes are on the crystal's structure and ground state.", "The gap of a halide in r²SCAN is typically 25 to 35% too narrow, by our tests."], "structure": {"cell": {"a": 12.154, "b": 8.243, "c": 8.704, "beta": 132.98}, "sites": [["Ba", "8f", 0.1564, 0.1582, 0.218], ["Al", "4e", 0, 0.5865, 0.25], ["F", "4e", 0, 0.375, 0.25], ["F", "8f", 0.0951, 0.2929, 0.7113], ["F", "8f", 0.138, 0.0854, 0.4995], ["F", "8f", 0.1529, 0.4209, 0.028]], "relaxed_in": "r²SCAN", "starting_structure": "a calculated one from the Alexandria database"}, "values": {"electronic_permittivity": 2.15, "refractive_index": 1.47, "principal_refractive_indices": [1.461, 1.464, 1.473], "birefringence": 0.012, "reflectance_below_the_gap": 0.036, "electronic_polarisability_Å3_per_formula_unit": 10.6, "electronic_permittivity_tensor": [[2.17, 0, 0], [0, 2.14, 0], [0, 0, 2.14]], "born_charges_e": [{"site": "Ba", "mean": 2.59, "tensor": [[2.73, -0.02, 0.01], [-0.06, 2.58, -0.07], [0.01, -0.03, 2.46]]}, {"site": "Al", "mean": 2.78, "tensor": [[2.6, 0, -0.04], [0, 2.67, 0], [-0.02, 0, 3.07]]}, {"site": "F1", "mean": -1.09, "tensor": [[-1.02, 0, 0], [0, -1.4, 0], [-0.02, 0, -0.85]]}, {"site": "F2", "mean": -1.06, "tensor": [[-1.35, 0.16, -0.02], [0.16, -0.9, -0.11], [-0.03, -0.13, -0.93]]}, {"site": "F3", "mean": -1.27, "tensor": [[-1.35, -0.21, 0.07], [-0.21, -1.2, 0.16], [0.07, 0.18, -1.27]]}, {"site": "F4", "mean": -1.11, "tensor": [[-0.82, -0.21, -0.05], [-0.19, -1.12, -0.02], [-0.04, -0.05, -1.37]]}]}, "ground_state": {"method": "r²SCAN", "program": "dft", "energy_above_hull_meV_per_atom": 78, "magnetic_order": "none"}, "run_times": {"this_property": ["HSE06 single point (20 atoms, 2×2×2 k-mesh): 5 s on 16 vCPUs (AMD EPYC).", "HSE06 DFPT permittivity and Born charges with their ground state (20 atoms, 2×2×2 k-mesh, further k-points of its own for the field's response): 43 s on 16 vCPUs (AMD EPYC).", "Together these used 13 vCPU-minutes."]}}